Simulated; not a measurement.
{"material": "amorphous Ga₂O₃", "defect": "Ga vacancy", "method": "These results are calculated by density functional theory, in the hybrid HSE06 unless a key names another functional. The film is modelled by 6 periodic cells, with no surface, which were chosen from 8 for a low energy and a wide gap. First the learned potential PET-MAD-S 1.6 quenched them from the melt at about 50 K/ps, with springs to keep hot anions from pairing. r²SCAN then aged each by keeping whichever of over 100 local disturbances lowered it, and r²SCAN+rVV10 relaxed it to zero stress. Plain r²SCAN then relaxed its atoms once more. Each site is a random Ga atom of a cell. The film only relaxes about the defect, and isn't melted or annealed with it. The search can move the defect by a bond or more, and to another place at each charge. Our plane-wave PAW DFT code relaxed each charge at fixed volume and spin, first in r²SCAN (500 eV) from distorted starts and from the neighbouring charges' structures, and then in HSE06 (450 eV) from the best of those, at the k-point (¼, ¼, ¼), with Γ too for the band edges. Spin–orbit coupling and zero-point motion are left out. Charged cells have Kumagai and Oba's correction, and vertical levels that of Gake et al., both in our own code, with the film's dielectric constants from perturbation theory in r²SCAN, at Γ in one to three of its cells.", "known_error": "In our tests, mostly on vacancies, H and main-group guests in oxides and nitrides, a site's thermodynamic level in HSE06 moved by 0.05 eV in VASP at the same structures (root mean square), by 0.2 in a cell four times as large, and by 0.2 with 60% more starts, which moved a mean of six sites by 0.1. Most hardly moved, and a few by 1 eV or more. Those starts moved HSE06's vertical levels by 0.4 eV, and formation energies in both HSE06 and r²SCAN by 0.2, apart from two sites in Si₃N₄. Where we compared them, HSE06's gaps of such cells lay from about 1.5 eV under measured ones (SiO₂ and AlN) to about 1 over (Nb₂O₅), so whether a level near an edge is in a real film's gap isn't settled.", "check_against_measurements": "In HSE06, eleven vertical levels in amorphous oxides were 0.9 eV from measured absorption, photoemission and detrapping energies (root mean square), which misses our bar of 0.6, though an absorption also has the attraction that these leave out. The error in a change was 1.2 eV, against 2.1 for predicting none. HSE06's thermodynamic levels in two silicate glasses failed against redox potentials in melts: under 80% of pairs were in order, and changes were worse than predicting none. A melt compensates each charge and these cells don't, and the errors follow the defect's charge, by about 1 eV for each unit.", "definitions": "A level is the Fermi level at which two relaxed charges are equal in energy, whatever barrier lies between them. A vertical level keeps the atoms of its first charge, and has no attraction between electron and hole. Each method's edges are its own highest filled and lowest empty levels of the same cell with nothing added. They can be tail states, and they and the film's own traps can lie on the miscoordinated atoms that a fast quench leaves. U is the level at which a charge gains an electron less that at which it loses one. It is given only at sites where every carrier is on or beside the defect, so its mean needn't be the difference of the mean levels. A carrier counts as spread if under about half of it lies in a sphere of 15 atoms' volume. So small a cell can't hold a shallow, hydrogen-like state. A state with no unpaired electron is spin-restricted. Each method has its own state of each charge, which is the lowest that it found, except that one with a spread carrier has to be 0.7 eV lower to count, and one with a carrier trapped elsewhere 0.5 eV. Charges that weren't tried can be lower, as the film itself can trap further carriers. A bond is any contact within 0.45 Å of the covalent radii's sum that no third atom bridges at over 80°. Formation energies have the Fermi level at the method's own valence edge, and exchange atoms with α-Ga. They leave out what the glass itself gained, where undoing the defect shows a gain. An atom's spin or share is that in its Voronoi cell.", "charges_tried": ["−1", "−2", "−3"], "site": "3 of 6", "place_angstrom": [2.98, 9.05, 2.95], "bonds_of_the_Ga_that_was_there_in_r2scan": "O at 1.87, O at 1.89, O at 2.00, O at 2.01, O at 2.01, O at 2.06 Å", "the_host_cells_atoms_by_number_of_bonds_in_r2scan": {"Ga": {"4": 22, "5": 18, "6": 2}, "O": {"2": 3, "3": 56, "4": 4}}, "structure_before_relaxing_made_from_the_r2scan_host": {"lattice_angstrom": [[10.806, -0.07, -0.035], [-0.07, 10.583, -0.112], [-0.035, -0.112, 10.745]], "positions_angstrom": {"Ga1": [9.25, 9.66, 7.67], "Ga2": [9.23, 6.94, 7.1], "Ga3": [9.33, 4.71, 9.43], "Ga4": [7.07, 9.95, 10.01], "Ga5": [5.19, 6.93, 9.35], "Ga6": [3.52, 6.32, 3.69], "Ga7": [4.7, 2.98, 5.58], "Ga8": [5.3, 7.41, 1.64], "Ga9": [4.58, 8.32, 5.96], "Ga10": [6.98, 2.64, 0.25], "Ga11": [6.96, 1.22, 7.16], "Ga12": [1.47, 4.55, 2.58], "Ga13": [0.19, 9.32, 2.29], "Ga14": [6.44, 6.15, 4.71], "Ga15": [2.56, 6.43, 0.53], "Ga16": [10.35, 1.29, 6.19], "Ga17": [8.07, 5.56, 0.99], "Ga18": [10.37, 1.89, 3.12], "Ga19": [6.03, 4.12, 8.46], "Ga20": [1.74, 10.31, -0.12], "Ga21": [2.32, 7.9, 8.3], "Ga22": [1.24, 3.4, 8.19], "Ga23": [3.61, 5.46, 6.91], "Ga24": [7.68, 8.98, 5.11], "Ga25": [8.5, 3.92, 6.48], "Ga26": [1.06, 5.81, 5.72], "Ga27": [9.66, 6.29, 3.71], "Ga28": [7.96, 0.65, 2.39], "Ga29": [4.7, 3.48, 2.39], "Ga30": [4.65, 10.1, 8.8], "Ga31": [5.39, 0.29, 4.36], "Ga32": [8.11, 8.37, 2.28], "Ga33": [7.47, 3.68, 3.42], "Ga34": [2.36, 1.11, 4.75], "Ga35": [1.15, 9.05, 5.66], "Ga36": [2.24, 0.47, 7.78], "Ga37": [9.81, 0.41, 0.25], "Ga38": [1.0, 3.13, 0.18], "Ga39": [4.85, 0.37, 1.41], "Ga40": [10.54, 7.56, 10.1], "Ga41": [3.93, 2.06, 10.05], "O42": [7.3, 3.02, 7.6], "O43": [4.03, 2.16, 1.29], "O44": [7.8, 7.31, 4.15], "O45": [8.97, 5.25, 7.72], "O46": [2.43, 10.4, 5.97], "O47": [5.88, 9.41, 5.22], "O48": [7.6, 4.71, 5.08], "O49": [1.52, 7.55, 6.65], "O50": [6.42, -0.01, 8.35], "O51": [4.71, 4.01, 7.12], "O52": [0.65, 1.14, 10.65], "O53": [0.64, 2.98, 2.08], "O54": [6.47, 5.82, 8.82], "O55": [2.88, 5.59, 5.24], "O56": [3.67, 0.01, 10.57], "O57": [6.49, 3.72, 1.75], "O58": [2.41, 3.07, 9.69], "O59": [0.94, 1.73, 7.51], "O60": [1.57, 7.26, 9.98], "O61": [0.52, 1.32, 4.57], "O62": [8.13, 8.39, 6.76], "O63": [10.63, 9.95, 6.46], "O64": [3.3, 4.61, 2.74], "O65": [6.13, 0.89, 2.8], "O66": [9.85, 7.72, 2.46], "O67": [3.65, 0.28, 3.68], "O68": [5.66, 8.67, 9.78], "O69": [8.1, 9.8, 3.56], "O70": [9.49, 6.14, 10.61], "O71": [8.54, 1.73, 0.84], "O72": [4.73, 9.13, 1.98], "O73": [5.32, 6.62, 6.1], "O74": [4.41, 6.54, 0.26], "O75": [7.93, 4.1, 10.45], "O76": [6.15, 0.88, 0.12], "O77": [3.61, 6.48, 8.43], "O78": [10.01, 7.96, 8.4], "O79": [10.68, 3.52, 9.43], "O80": [7.88, 9.71, 0.99], "O81": [1.64, 4.89, 7.27], "O82": [8.57, 0.55, 6.6], "O83": [5.33, 6.34, 3.2], "O84": [2.98, 2.71, 5.21], "O85": [10.66, 9.24, 0.26], "O86": [1.43, 5.0, 0.78], "O87": [1.9, 9.82, 1.63], "O88": [10.09, 0.29, 2.22], "O89": [3.86, 1.15, 8.33], "O90": [1.13, 9.03, 3.87], "O91": [0.55, 5.44, 3.86], "O92": [7.11, 7.12, 1.27], "O93": [5.56, 3.56, 4.05], "O94": [5.72, 1.45, 5.79], "O95": [3.53, 8.1, 4.49], "O96": [8.68, 5.05, 2.66], "O97": [2.68, 7.2, 2.23], "O98": [8.57, 2.17, 3.53], "O99": [9.99, 3.09, 6.06], "O100": [3.92, 8.87, 7.59], "O101": [8.78, 10.36, 9.31], "O102": [1.69, 9.66, 8.81], "O103": [5.48, 3.07, 9.85], "O104": [10.1, 6.5, 5.55]}}, "gap_in_hse06_ev": 3.79, "gap_in_r2scan_ev": 2.62, "levels": [{"charges": "−1/−2", "above_valence_edge_in_hse06_ev": 2.25, "below_conduction_edge_in_hse06_ev": 1.54, "above_valence_edge_in_r2scan_ev": 1.28}, {"charges": "−2/−3", "above_valence_edge_in_hse06_ev": 1.73, "below_conduction_edge_in_hse06_ev": 2.06, "above_valence_edge_in_r2scan_ev": 0.96}, {"charges": "−1/−3", "above_valence_edge_in_hse06_ev": 1.99, "below_conduction_edge_in_hse06_ev": 1.8, "above_valence_edge_in_r2scan_ev": 1.12}], "vertical_levels": [{"from_charge": "−2", "to_charge": "−1", "above_valence_edge_in_hse06_ev": 0.33, "below_conduction_edge_in_hse06_ev": 3.46}, {"from_charge": "−2", "to_charge": "−3", "above_valence_edge_in_hse06_ev": 3.81, "below_conduction_edge_in_hse06_ev": -0.02, "notes_on_hse06": ["Here it lies within the conduction band."]}, {"from_charge": "−3", "to_charge": "−2", "above_valence_edge_in_hse06_ev": 0.48, "below_conduction_edge_in_hse06_ev": 3.32}], "u_by_charge_in_hse06_ev": {"−2": -0.52}, "states_in_hse06": [{"charge": "−1", "unpaired_electrons": 0, "carriers": "on or beside the defect", "lowest_of_the_charges_tried_at_fermi_levels": "below 1.99 eV", "formation_energy_in_r2scan_ev": 8.79, "correction_included_in_hse06_ev": 0.34, "new_bonds_between_anions": ["O87–O88 at 1.46 Å"], "other_minima": [{"uncorrected_energy_over_this_in_hse06_ev": 0.12, "unpaired_electrons": 0}, {"uncorrected_energy_over_this_in_hse06_ev": 0.74, "unpaired_electrons": 2}], "unpaired_electrons_tried_in_either_method": [0, 2], "starts": {"HSE06": 3, "r²SCAN": 22}, "largest_force_ev_per_angstrom": 0.024, "relaxed_positions_of_atoms_that_moved_over_0.15_angstrom": {"Ga1": [9.45, 9.95, 7.6], "Ga2": [9.85, 7.19, 7.09], "Ga4": [7.17, 10.12, 9.88], "Ga5": [5.08, 7.05, 9.36], "Ga6": [3.05, 6.54, 3.66], "Ga9": [4.47, 8.26, 5.72], "Ga10": [6.63, 2.82, 0.42], "Ga11": [7.24, 1.53, 7.1], "Ga12": [1.34, 4.57, 2.44], "Ga13": [0.51, 8.56, 2.47], "Ga14": [6.14, 5.94, 4.59], "Ga15": [2.36, 6.45, 0.52], "Ga16": [10.65, 1.58, 6.14], "Ga18": [10.43, 1.75, 2.97], "Ga21": [2.15, 7.86, 8.31], "Ga22": [1.38, 3.46, 8.35], "Ga23": [3.51, 5.54, 6.79], "Ga24": [7.69, 8.75, 4.93], "Ga25": [8.74, 4.41, 6.44], "Ga26": [0.77, 5.02, 5.63], "Ga27": [9.65, 6.44, 3.75], "Ga28": [7.92, 0.78, 2.77], "Ga29": [4.42, 3.5, 2.74], "Ga30": [4.84, 10.08, 8.31], "Ga32": [7.94, 8.45, 1.91], "Ga33": [7.77, 3.72, 3.44], "Ga34": [2.43, 0.89, 4.17], "Ga35": [1.34, 8.89, 5.5], "Ga36": [2.15, 0.33, 7.57], "Ga37": [9.87, 0.1, 0.27], "Ga38": [0.9, 3.01, 0.16], "Ga39": [4.93, 0.35, 1.7], "Ga41": [3.88, 1.9, 10.17], "O42": [7.43, 3.32, 7.58], "O43": [4.32, 2.3, 1.34], "O44": [7.64, 7.08, 4.18], "O45": [9.1, 5.52, 7.88], "O46": [2.48, 10.48, 5.65], "O48": [7.53, 4.56, 5.08], "O49": [1.01, 7.63, 6.88], "O50": [6.58, 0.27, 8.25], "O51": [4.52, 3.98, 7.11], "O53": [0.75, 2.88, 2.01], "O54": [6.25, 5.77, 9.0], "O55": [2.62, 5.44, 5.16], "O56": [3.58, 0.05, 11.02], "O57": [6.5, 3.68, 2.06], "O58": [2.41, 2.98, 9.85], "O59": [1.3, 1.96, 7.37], "O60": [1.39, 7.08, 9.85], "O61": [0.72, 1.72, 4.52], "O62": [8.66, 8.61, 6.45], "O63": [11.03, 10.24, 6.65], "O64": [3.16, 4.88, 2.52], "O65": [6.2, 1.14, 3.08], "O66": [9.63, 7.55, 2.2], "O67": [3.95, 0.01, 3.39], "O68": [5.7, 8.83, 9.45], "O69": [8.12, 9.68, 3.36], "O71": [9.12, 1.31, 1.48], "O72": [5.81, 9.25, 1.72], "O73": [5.13, 6.55, 6.03], "O74": [4.17, 6.93, 0.29], "O75": [7.97, 3.95, 10.64], "O76": [6.49, 0.95, 0.38], "O77": [3.56, 6.61, 8.33], "O78": [9.84, 8.24, 8.61], "O80": [8.38, 9.36, 0.38], "O82": [8.9, 0.93, 6.61], "O83": [4.9, 6.82, 3.32], "O84": [3.52, 2.45, 4.26], "O85": [11.15, 9.1, 0.47], "O86": [1.26, 4.98, 0.66], "O87": [1.45, 10.39, 2.62], "O88": [10.88, -0.07, 2.62], "O89": [3.78, 0.95, 8.47], "O90": [0.16, 8.29, 4.25], "O91": [0.43, 5.31, 3.78], "O92": [7.0, 6.94, 1.3], "O93": [5.28, 4.26, 4.24], "O94": [5.8, 1.58, 5.84], "O95": [2.94, 8.07, 4.75], "O96": [8.84, 5.01, 2.67], "O97": [1.99, 7.32, 2.16], "O98": [8.75, 2.17, 3.8], "O99": [10.31, 3.49, 6.11], "O100": [3.85, 8.94, 7.3], "O101": [8.9, 10.73, 9.21], "O102": [1.84, 9.63, 8.85], "O104": [9.9, 6.03, 5.61]}}, {"charge": "−2", "unpaired_electrons": 1, "carriers": "on or beside the defect", "formation_energy_in_r2scan_ev": 10.07, "correction_included_in_hse06_ev": 0.86, "atoms_with_most_spin": [{"atom": "O87", "spin": 0.88, "from_where_the_vacancy_was_made_angstrom": 1.9, "bonds": "Ga at 2.01, Ga at 2.04 Å"}], "other_minima": [{"uncorrected_energy_over_this_in_hse06_ev": 0.3, "unpaired_electrons": 1}], "unpaired_electrons_tried_in_either_method": [1], "starts": {"HSE06": 3, "r²SCAN": 22}, "largest_force_ev_per_angstrom": 0.013, "relaxed_positions_of_atoms_that_moved_over_0.15_angstrom": {"Ga1": [9.45, 9.94, 7.65], "Ga2": [9.91, 7.19, 7.1], "Ga4": [7.07, 10.1, 9.88], "Ga6": [3.09, 6.55, 3.67], "Ga9": [4.48, 8.25, 5.74], "Ga10": [6.87, 2.69, 0.41], "Ga11": [7.26, 1.51, 7.08], "Ga12": [1.4, 4.58, 2.44], "Ga13": [0.55, 8.65, 2.5], "Ga14": [6.17, 5.9, 4.6], "Ga15": [2.39, 6.48, 0.54], "Ga16": [10.69, 1.56, 6.21], "Ga18": [10.57, 1.79, 3.09], "Ga22": [1.49, 3.47, 8.39], "Ga24": [7.71, 8.7, 4.99], "Ga25": [8.77, 4.37, 6.44], "Ga26": [0.79, 5.02, 5.63], "Ga28": [8.12, 0.76, 2.66], "Ga29": [4.5, 3.51, 2.69], "Ga30": [4.84, 10.06, 8.3], "Ga31": [5.59, 0.27, 4.41], "Ga32": [7.98, 8.48, 1.95], "Ga33": [7.74, 3.69, 3.37], "Ga34": [2.55, 0.86, 4.24], "Ga35": [1.38, 8.93, 5.53], "Ga36": [2.16, 0.35, 7.65], "Ga37": [9.66, 0.41, 0.34], "Ga39": [4.89, 0.32, 1.68], "Ga41": [4.05, 1.82, 10.24], "O42": [7.47, 3.3, 7.56], "O43": [4.18, 2.24, 1.43], "O44": [7.66, 7.03, 4.24], "O45": [9.18, 5.52, 7.85], "O46": [2.52, 10.48, 5.74], "O48": [7.59, 4.52, 5.05], "O49": [1.05, 7.65, 6.89], "O50": [6.58, 0.19, 8.15], "O51": [4.57, 3.95, 7.11], "O52": [0.52, 1.05, 10.68], "O53": [0.78, 2.9, 2.04], "O54": [6.3, 5.8, 8.9], "O55": [2.63, 5.46, 5.16], "O56": [3.46, 0.01, 11.08], "O57": [6.46, 3.68, 1.99], "O58": [2.5, 2.92, 9.87], "O59": [1.36, 1.99, 7.39], "O60": [1.44, 7.09, 9.85], "O61": [0.77, 1.56, 4.59], "O62": [8.7, 8.59, 6.49], "O63": [11.05, 10.27, 6.75], "O64": [3.21, 4.89, 2.54], "O65": [6.34, 1.09, 2.97], "O66": [9.65, 7.59, 2.28], "O67": [4.05, 0.0, 3.45], "O68": [5.69, 8.78, 9.42], "O69": [7.97, 9.64, 3.43], "O71": [8.39, 1.7, 0.98], "O72": [5.73, 9.23, 1.72], "O73": [5.13, 6.53, 6.03], "O74": [4.21, 6.87, 0.29], "O78": [9.87, 8.25, 8.64], "O80": [8.29, 9.51, 0.47], "O82": [8.92, 0.93, 6.6], "O83": [4.94, 6.8, 3.33], "O84": [3.5, 2.48, 4.31], "O85": [11.22, 9.06, 0.59], "O86": [1.32, 4.97, 0.66], "O87": [1.62, 10.39, 2.65], "O89": [3.82, 0.94, 8.5], "O90": [0.18, 8.51, 4.28], "O91": [0.42, 5.28, 3.76], "O93": [5.33, 4.23, 4.23], "O94": [5.89, 1.57, 5.76], "O95": [2.97, 8.09, 4.75], "O97": [2.02, 7.31, 2.2], "O98": [8.83, 2.23, 3.67], "O99": [10.34, 3.47, 6.07], "O100": [3.83, 8.88, 7.34], "O101": [8.81, 10.74, 9.21], "O102": [1.82, 9.64, 8.9], "O104": [9.96, 6.06, 5.59]}}, {"charge": "−3", "unpaired_electrons": 0, "lowest_of_the_charges_tried_at_fermi_levels": "above 1.99 eV", "formation_energy_in_r2scan_ev": 11.03, "correction_included_in_hse06_ev": 1.64, "other_minima": [{"uncorrected_energy_over_this_in_hse06_ev": 0.15, "unpaired_electrons": 0}], "unpaired_electrons_tried_in_either_method": [0], "starts": {"HSE06": 2, "r²SCAN": 12}, "largest_force_ev_per_angstrom": 0.038, "relaxed_positions_of_atoms_that_moved_over_0.15_angstrom": {"Ga1": [9.5, 9.92, 7.64], "Ga2": [9.91, 7.19, 7.15], "Ga4": [7.06, 10.1, 9.82], "Ga6": [3.0, 6.5, 3.65], "Ga7": [4.9, 2.95, 5.51], "Ga9": [4.43, 8.18, 5.74], "Ga10": [6.93, 2.71, 0.42], "Ga11": [7.33, 1.5, 7.07], "Ga12": [1.21, 4.65, 2.42], "Ga13": [0.16, 9.2, 2.55], "Ga14": [6.15, 5.83, 4.54], "Ga15": [2.39, 6.47, 0.54], "Ga16": [10.7, 1.63, 6.21], "Ga17": [8.04, 5.43, 1.08], "Ga18": [10.92, 1.46, 3.04], "Ga22": [1.51, 3.44, 8.43], "Ga24": [7.65, 8.64, 5.05], "Ga25": [8.79, 4.44, 6.43], "Ga26": [0.82, 5.07, 5.66], "Ga27": [9.72, 6.61, 3.73], "Ga28": [8.17, 0.89, 2.69], "Ga29": [4.19, 3.39, 2.88], "Ga30": [4.85, 10.04, 8.22], "Ga31": [5.83, 0.14, 4.33], "Ga32": [7.74, 8.56, 1.93], "Ga33": [8.11, 3.76, 3.37], "Ga34": [2.64, 0.7, 4.21], "Ga35": [1.35, 8.9, 5.55], "Ga36": [2.16, 0.3, 7.65], "Ga37": [9.61, 0.38, 0.28], "Ga39": [4.96, 0.34, 1.7], "Ga40": [10.49, 7.61, 10.28], "Ga41": [4.09, 1.81, 10.25], "O42": [7.51, 3.29, 7.53], "O43": [4.36, 2.31, 1.45], "O44": [7.61, 7.02, 4.25], "O45": [9.21, 5.54, 7.88], "O46": [2.56, 10.41, 5.75], "O47": [5.9, 9.26, 5.39], "O48": [7.61, 4.48, 5.02], "O49": [1.05, 7.59, 6.91], "O50": [6.59, 0.2, 8.13], "O52": [0.5, 1.03, 10.75], "O55": [2.67, 5.4, 5.2], "O56": [3.48, 0.08, 11.13], "O57": [6.93, 3.9, 1.92], "O58": [2.52, 2.87, 9.91], "O59": [1.28, 1.92, 7.5], "O60": [1.42, 7.08, 9.86], "O61": [0.87, 1.66, 4.71], "O62": [8.7, 8.58, 6.52], "O63": [11.1, 10.18, 6.72], "O64": [3.05, 4.78, 2.61], "O65": [6.38, 1.19, 2.89], "O66": [9.47, 7.87, 2.33], "O67": [4.21, -0.06, 3.46], "O68": [5.68, 8.77, 9.37], "O69": [7.71, 9.76, 3.57], "O71": [8.44, 1.7, 0.94], "O72": [5.78, 9.15, 1.72], "O73": [5.14, 6.47, 6.01], "O74": [4.23, 6.82, 0.23], "O78": [9.89, 8.25, 8.68], "O80": [8.24, 9.5, 0.4], "O81": [1.76, 4.84, 7.36], "O82": [9.0, 0.92, 6.61], "O83": [4.89, 6.72, 3.33], "O84": [3.54, 2.37, 4.39], "O85": [11.21, 9.09, 0.6], "O86": [1.29, 4.96, 0.63], "O87": [1.45, 10.68, 2.7], "O88": [9.87, 0.12, 2.29], "O89": [3.83, 0.91, 8.48], "O90": [0.13, 8.5, 4.27], "O92": [6.99, 6.92, 1.3], "O93": [5.33, 4.14, 4.16], "O94": [6.04, 1.5, 5.69], "O95": [2.91, 8.03, 4.77], "O96": [9.07, 5.16, 2.62], "O97": [2.18, 7.28, 2.15], "O98": [9.06, 2.21, 3.65], "O99": [10.37, 3.54, 6.08], "O100": [3.81, 8.82, 7.35], "O101": [8.81, 10.75, 9.16], "O102": [1.85, 9.62, 8.94], "O104": [9.94, 6.1, 5.61]}}]}